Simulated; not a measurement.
{"title": "The resistivity that dilute F adds to Al3Ti", "method": "Plane-wave PAW DFT in our DFT code, at 570 eV with a Fermi–Dirac smearing of 0.1 eV. In a small cell of 64 sites, r²SCAN relaxed each defect from one or more shaken starts with no symmetry, and the lowest end was searched for lower electronic and magnetic states in each functional but LAK, which is run without spin, and only where r²SCAN finds no moment. A moment that gains under 0.01 eV is dropped. That form, and up to two within 0.2 eV of it, were then relaxed with their symmetry held in a large cell of 256 sites at the crystal's own lattice, which chose between them. The resistivity is that of a lone defect in the infinite metal, to all orders in the large cell's self-consistent potential (on 3×3×3 k-points), and is averaged over its equivalent sites and orientations. One at.% is one defect for each 100 of the crystal's atoms. At the Al site 2b, a separate search in that small cell began with the guest in holes beside the empty site, or in the place of an unlike neighbour that had moved onto it. A few of its lowest new ends were further starts, and were ranked in the large cell too. One is taken if it's lower by about 0.02 eV or more. PBEsol, RPBE and LAK take the same structure, scaled to their own volume of the crystal. It's the cold, dilute limit, with no phonons, clusters or Kondo effect, and with no spin–orbit coupling unless that is named.", "our tests": "In our r²SCAN tests on about ten symmetric defects in six good metals, a denser mesh or a smearing of 0.04 eV changed the resistivity by at most 2%, and a cell of half the size by at most 4% (or 5% for one very weak scatterer). On 28 impurities' places, about twice as many fresh starts of the same kinds found nothing lower by more than about 0.01 eV, but other kinds of start often did. The functionals' spread is no bound on the error. Every guest between the sites also had a separate search, which began with it in a host atom's place. That found a lower form for about one in twelve, all in compounds, and their records give that form or tell of it. About half of all the guests between the sites also had a wider search in VASP, which led to a form lower than ours for about 4% of them, so some of the rest probably have one too. Where H, B, C, N, O, F, P, S, Cl or Ar stands for a host atom, it was also searched from farther off that site. That found a lower form or pair at about one site in five, as their records say. Other guests had that search only in a few roomy hosts. About 600 of the searched sites also had a wider search in VASP, which led to a still lower form or pair at about 4% of them, so some of the rest probably have one too.", "lab check": "This method passed its lab check on elemental metals. The main method differed from the measured residual resistivities of 67 solutes and vacancies, in 12 elemental metals, by 30% on average, where our limit for passing is 35%. The 6 vacancies were off by a factor of 1.6 on average (5 too high), and the 12 solutes in cobalt by a factor of 1.6 on average (11 too low). The worst was a magnetic solute, too low by a factor of 4.9 in r²SCAN, but within a quarter in three other functionals. The main method differed from 6 less certain values, among them Ru's only two, by a factor of 2.3 on average. We found no measurement for Rh, Ir or a compound.", "host": {"formula": "Al3Ti", "structure": "D022", "space group": "I4/mmm (139)", "a, b and c in r²SCAN, Å": [3.827, 3.827, 8.556]}, "defects": [{"defect": "F between the sites", "the added resistivity in the dilute limit, in µΩ·cm per at.%, as a mean over directions": {"r²SCAN": 17.8, "PBEsol": 18.0, "RPBE": 18.1, "LAK": 17.9}, "the methods' range, as % of their mean": 2, "that resistivity along each axis, in r²SCAN": {"a": 17.1, "c": 19.3}, "that resistivity from the small cell, in r²SCAN": {"relaxed": 16.4}, "the relaxed defect, in r²SCAN": {"nearest atoms' distances from it, Å (and those of their sites in the perfect crystal)": ["2 Al at 1.82 (1.47)", "1 Ti at 2.06 (1.96)"], "largest move of a host atom, Å": 0.34, "swelling of the crystal at a fixed number of sites, Å³, from the stress": 14.0}, "search": {"starts": 6, "of which ended in this form": 4, "next lowest ends, in r²SCAN": [{"eV higher, in the large cell": 0.21, "nearest atoms": {"Al": 2, "Ti": 2}, "shortest distance, Å": 1.82}]}}, {"defect": "F bound to a vacancy on the Ti site", "the added resistivity in the dilute limit, in µΩ·cm per at.%, as a mean over directions": {"r²SCAN": 42.2, "PBEsol": 42.9, "RPBE": 43.1, "LAK": 42.0}, "the methods' range, as % of their mean": 3, "that resistivity along each axis, in r²SCAN": {"a": 38.9, "c": 48.9}, "that resistivity from the small cell, in r²SCAN": {"relaxed": 42.2, "with the host's atoms left on their sites": 42.3}, "the relaxed defect, in r²SCAN": {"nearest atoms' distances from it, Å (and those of their sites in the perfect crystal)": ["2 Al at 1.90 (1.77)", "1 Al at 2.32 (2.31)"], "largest move of a host atom, Å": 0.15, "distance from the site's middle, Å": 1.39, "swelling of the crystal at a fixed number of sites, Å³, from the stress": 4.3}, "search": {"starts": 6, "of which ended in this form": 6}}, {"defect": "F on the Al site 2b", "the added resistivity in the dilute limit, in µΩ·cm per at.%, as a mean over directions": {"r²SCAN": 23.6, "PBEsol": 25.0, "RPBE": 24.5, "LAK": 22.8}, "the methods' range, as % of their mean": 9, "that resistivity along each axis, in r²SCAN": {"a": 16.2, "c": 38.5}, "that resistivity from the small cell, in r²SCAN": {"relaxed": 24.0, "with the host's atoms left on their sites": 20.6}, "the relaxed defect, in r²SCAN": {"nearest atoms' distances from it, Å (and those of their sites in the perfect crystal)": ["2 Ti at 2.10 (2.34)"], "largest move of a host atom, Å": 0.24, "distance from the site's middle, Å": 0.57, "swelling of the crystal at a fixed number of sites, Å³, from the stress": 0.7, "Bader charge, e": -0.85, "host atoms' median Bader charges, e": {"Ti": 0.89}}, "search": {"starts": 7, "of which ended in this form": 5, "next lowest ends, in r²SCAN": [{"eV higher, in the large cell": 0.03, "nearest atoms": {"Al": 1, "Ti": 2}, "shortest distance, Å": 1.96}, {"eV higher, in the small cell": 1.37, "nearest atoms": {"Al": 1, "Ti": 3}, "shortest distance, Å": 1.84}]}, "doubts": ["Some of these results are doubtful; see the notes after them."], "notes_on_the_results": {"doubts": ["Another form lies within 0.04 eV, and may be the real one."]}}, {"defect": "F bound to a vacancy on the Al site 4d", "the added resistivity in the dilute limit, in µΩ·cm per at.%, as a mean over directions": {"r²SCAN": 23.3, "PBEsol": 24.0, "RPBE": 24.1, "LAK": 23.4}, "the methods' range, as % of their mean": 3, "that resistivity along each axis, in r²SCAN": {"a": 21.8, "c": 26.4}, "that resistivity from the small cell, in r²SCAN": {"relaxed": 23.3, "with the host's atoms left on their sites": 22.6}, "the relaxed defect, in r²SCAN": {"nearest atoms' distances from it, Å (and those of their sites in the perfect crystal)": ["1 Al at 1.83 (1.70)", "1 Ti at 2.20 (2.25)"], "largest move of a host atom, Å": 0.16, "distance from the site's middle, Å": 1.07, "swelling of the crystal at a fixed number of sites, Å³, from the stress": 2.7}, "search": {"starts": 6, "of which ended in this form": 4, "next lowest ends, in r²SCAN": [{"eV higher, in the large cell": 0.06, "nearest atoms": {"Al": 1, "Ti": 2}, "shortest distance, Å": 1.88}]}}], "where it sits": {"about": "Each place's energy over the lowest one's, in eV, with any host atom that it replaces returned to the crystal. Vibrations are left out, and this doesn't say how much dissolves. The energies depend on the host's chemical potentials, and are given at the two outer bounds, where one of its own point defects costs nothing. A compound that forms a second phase first can stop an eV or more short of either. A functional is left out if those defects lack it, or if in it they would form by themselves. A place that is lowest at both bounds is lowest at any composition, and otherwise these don't settle it.", "at the bound that is rich in Al": {"between the sites": {"r²SCAN": 1.1, "PBEsol": 1.08, "RPBE": 1.17}, "bound to a vacancy on the Ti site": {"r²SCAN": 0.0, "PBEsol": 0.0, "RPBE": 0.0}, "on the Al site 2b": {"r²SCAN": 1.99, "PBEsol": 1.97, "RPBE": 1.88}, "bound to a vacancy on the Al site 4d": {"r²SCAN": 2.32, "PBEsol": 2.27, "RPBE": 2.17}}, "at the bound that is rich in Ti": {"between the sites": {"r²SCAN": 0.0, "PBEsol": 0.0, "RPBE": 0.0}, "bound to a vacancy on the Ti site": {"r²SCAN": 0.89, "PBEsol": 0.79, "RPBE": 0.63}, "on the Al site 2b": {"r²SCAN": 0.23, "PBEsol": 0.27, "RPBE": 0.11}, "bound to a vacancy on the Al site 4d": {"r²SCAN": 0.57, "PBEsol": 0.56, "RPBE": 0.41}}, "halfway between those": {"between the sites": {"r²SCAN": 0.1, "PBEsol": 0.15, "RPBE": 0.27}, "bound to a vacancy on the Ti site": {"r²SCAN": 0.0, "PBEsol": 0.0, "RPBE": 0.0}, "on the Al site 2b": {"r²SCAN": 0.67, "PBEsol": 0.73, "RPBE": 0.68}, "bound to a vacancy on the Al site 4d": {"r²SCAN": 1.0, "PBEsol": 1.03, "RPBE": 0.98}}}, "series": ["The resistivity of F between the sites in conductors for wiring", "The resistivity of foreign atoms between the sites of Al3Ti", "The resistivity of F in place of an atom in conductors for wiring", "The resistivity of foreign atoms on the Ti site of Al3Ti", "The resistivity of foreign atoms on the Al site 2b of Al3Ti", "The resistivity of foreign atoms on the Al site 4d of Al3Ti"], "structures, in r²SCAN": {"crystal": {"primitive vectors, Å": [[0.0, -3.8266, 0.0], [-3.8266, 0.0, 0.0], [1.9133, -1.9133, -4.2779]], "atoms, Å": ["Ti 0 0 0", "Al -1.9133 -1.9133 0", "Al -1.9133 -3.8266 -2.139", "Al 0 -1.9133 -2.139"], "supercell, in primitive vectors": [[2, -2, -4], [-3, -1, -2], [1, 3, -2]]}, "F between the sites": {"place in the crystal, Å": [-2.583, -1.243, -2.561], "nearest atoms, from there": ["F 0 0 0", "Al 0.816 1.539 0.511", "Al -1.539 -0.816 0.511", "Ti 0.702 -0.702 -1.806", "Al -1.295 1.295 -1.899", "Al 0.692 -2.683 0.452", "Al 2.683 -0.692 0.452", "Al 0.674 -0.674 2.656", "Ti -1.268 1.268 2.604", "Al -1.262 -2.591 -1.701", "Al 2.591 1.262 -1.701", "Al -3.156 1.262 0.416", "Al -1.262 3.156 0.416", "Ti -3.177 -0.681 -1.724", "Ti 0.681 3.177 -1.724", "Ti -1.251 -2.582 2.554", "Ti 2.582 1.251 2.554", "Al 2.59 -2.59 -1.714", "Al -1.25 -0.687 -3.875", "Al 0.687 1.25 -3.875", "Al 0.666 3.188 2.657", "Al -3.188 -0.666 2.657", "Al 2.695 3.248 0.413", "Al -3.248 -2.695 0.413", "Ti 2.585 -2.585 2.555"]}, "F bound to a vacancy on the Ti site": {"place in the crystal, Å": [0.0, 0.0, 0.0], "nearest atoms, from there": ["F 0.514 0.514 -1.188", "Al -1.812 -1.812 -0.028", "Al 1.87 1.87 0.125", "Al -1.869 1.88 0.016", "Al 1.88 -1.869 0.016", "Al -1.947 0.001 2.143", "Al 0.001 -1.947 2.143", "Al -0.004 1.967 2.145", "Al 1.967 -0.004 2.145", "Al 2.03 -0.038 -2.189", "Al -0.038 2.03 -2.189", "Al -0.016 -2.051 -2.195", "Al -2.051 -0.016 -2.195", "Ti 0.002 -3.827 -0.009", "Ti -3.827 0.002 -0.009", "Ti -0.008 3.868 0.013", "Ti 3.868 -0.008 0.013", "Al 0.001 0.001 4.23", "Al 0.002 0.002 -4.285", "Al 3.812 1.912 -2.111", "Al 1.912 3.812 -2.111", "Al -1.917 -3.822 2.125", "Al -3.822 -1.917 2.125", "Al -3.832 1.924 2.131", "Al 1.924 -3.832 2.131", "Al -1.928 3.844 2.135", "Al 3.844 -1.928 2.135"]}, "F on the Al site 2b": {"place in the crystal, Å": [-1.913, -1.913, 0.0], "nearest atoms, from there": ["F 0 0.57 0", "Ti 1.702 1.805 0", "Ti -1.702 1.805 0", "Ti 1.906 -1.898 0", "Ti -1.906 -1.898 0", "Al 0 -1.924 2.162", "Al 0 -1.924 -2.162", "Al -1.932 -0.016 2.218", "Al 1.932 -0.016 -2.218", "Al 1.932 -0.016 2.218", "Al -1.932 -0.016 -2.218", "Al 0 1.968 2.306", "Al 0 1.968 -2.306", "Al 3.769 0.013 0", "Al -3.769 0.013 0", "Al 0 -3.788 0", "Al 0 3.868 0", "Ti 0 -0.003 4.283", "Ti 0 -0.003 -4.283", "Al -3.808 1.912 2.147", "Al 3.808 1.912 -2.147", "Al -3.808 1.912 -2.147", "Al 3.808 1.912 2.147"]}, "F bound to a vacancy on the Al site 4d": {"place in the crystal, Å": [-1.913, -3.827, -2.139], "nearest atoms, from there": ["F 0.636 -0.82 -0.279", "Al -1.873 1.869 -0.002", "Al 1.924 1.951 -0.008", "Al -1.977 -1.933 0.022", "Al -0.006 1.904 2.077", "Ti 0.014 -1.898 -2.098", "Al 2.008 -1.998 -0.001", "Ti 1.902 -0.011 2.112", "Al -1.93 0.012 -2.122", "Ti -1.941 -0.005 2.15", "Ti 0.006 1.944 -2.149", "Al -0.028 -1.939 2.238", "Al 1.974 0.032 -2.281", "Al -3.822 0.009 0.011", "Al -0.006 3.823 -0.01", "Al 3.834 0.005 -0.005", "Al -0.014 -3.878 0.008", "Al -0.005 0.002 -4.262", "Al -0.005 0.011 4.275", "Ti 1.909 -3.811 2.123", "Al -1.905 -3.821 -2.13", "Al 1.908 -3.824 -2.128", "Al 3.82 1.908 2.136"]}}, "run_times": ["r²SCAN relaxation of the perfect crystal in our DFT code (4 atoms): 9 s on 8 vCPUs (AMD EPYC).", "r²SCAN relaxations from several starts, without symmetry, in our DFT code, 5 runs (64 to 65 atoms): 339 to 2,031 s each on 16 vCPUs (AMD EPYC, Intel Xeon).", "r²SCAN relaxation in our DFT code, in which at least one calculation stopped for want of memory, 5 runs: 205 to 750 s each on 16 vCPUs (AMD EPYC).", "r²SCAN relaxation in our DFT code, 5 runs (256 to 257 atoms): 21 to 36 s each on one H100.", "r²SCAN search for lower electronic states in our DFT code, 4 runs (64 to 65 atoms): 499 to 774 s each on 16 vCPUs (AMD EPYC 9755, Intel Xeon 6975P-C, Intel Xeon Platinum 8488C).", "PBEsol stresses of the perfect crystal, for its volume, in our DFT code (4 atoms): 13 s on 8 vCPUs (AMD EPYC).", "PBEsol search for lower electronic states in our DFT code, 4 runs (64 to 65 atoms): 110 to 394 s each on 16 vCPUs (AMD EPYC, Intel Xeon, Intel Xeon 6975P-C, Intel Xeon Platinum 8488C).", "RPBE stresses of the perfect crystal, for its volume, in our DFT code (4 atoms): 13 s on 8 vCPUs (AMD EPYC).", "RPBE search for lower electronic states in our DFT code, 4 runs (64 to 65 atoms): 178 to 295 s each on 16 vCPUs (Intel Xeon, Intel Xeon 6975P-C, Intel Xeon Platinum 8488C).", "r²SCAN residual resistivity in our DFT code, in which at least one calculation stopped for want of memory, 2 runs: 332 to 512 s each on 16 vCPUs (AMD EPYC, Intel Xeon 6975P-C).", "r²SCAN residual resistivity in our DFT code, 2 runs (256 to 257 atoms): 32 to 38 s each on one H100.", "PBEsol residual resistivity in our DFT code, 3 runs (256 to 257 atoms): 422 to 797 s each on 16 vCPUs (AMD EPYC, Intel Xeon, Intel Xeon 6975P-C).", "RPBE residual resistivity in our DFT code, 3 runs (256 to 257 atoms): 606 to 1,528 s each on 16 vCPUs (Intel Xeon, Intel Xeon 6975P-C).", "LAK stresses of the perfect crystal, for its volume, in our DFT code (4 atoms): 37 s on 8 vCPUs (Intel Xeon).", "LAK residual resistivity in our DFT code, in which at least one calculation stopped for want of memory, 3 runs: 118 to 532 s each on 16 vCPUs (AMD EPYC, Intel Xeon 6975P-C).", "LAK residual resistivity in our DFT code, 3 runs (256 to 257 atoms): 35 to 43 s each on one H100.", "r²SCAN residual resistivity in our DFT code, 9 runs (64 to 256 atoms): 49 to 1,410 s each on 16 vCPUs (AMD EPYC, AMD EPYC 9755, Intel Xeon, Intel Xeon 6975P-C).", "r²SCAN single point on the perfect supercell in our DFT code, 2 runs (64 to 256 atoms): 8 to 92 s each on 16 vCPUs (AMD EPYC, Intel Xeon).", "PBEsol single point on the perfect supercell in our DFT code (256 atoms): 26 s on 16 vCPUs (AMD EPYC).", "RPBE single point on the perfect supercell in our DFT code (256 atoms): 81 s on 16 vCPUs (Intel Xeon).", "r²SCAN stresses of the perfect crystal, for its volume, in our DFT code (4 atoms): 23 s on 8 vCPUs (AMD EPYC).", "r²SCAN relaxation in our DFT code, 2 runs (256 atoms): 536 to 1,436 s each on 16 vCPUs (Intel Xeon 6975P-C).", "LAK residual resistivity in our DFT code (256 atoms): 465 s on 16 vCPUs (AMD EPYC).", "PBEsol residual resistivity in our DFT code, in which at least one calculation stopped for want of memory: 445 s on 16 vCPUs (AMD EPYC).", "PBEsol residual resistivity in our DFT code (256 atoms): 30 s on one H100.", "RPBE residual resistivity in our DFT code, in which at least one calculation stopped for want of memory: 561 s on 16 vCPUs (AMD EPYC 9755).", "RPBE residual resistivity in our DFT code (256 atoms): 31 s on one H100."]}